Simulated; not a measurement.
{"formula": "Ba2HoSbO6", "space_group": "Fm-3m", "property": "Bader charges", "method": {"name": "r²SCAN, with Bader's analysis of the density", "program": "our DFT code", "known_error": "In our tests on ten compounds of lanthanides with 4f in the core, our DFT code's charge on the lanthanide was 0.03 to 0.08 e higher than VASP's, and no other element's differed by more."}, "notes": ["A Bader charge is not an oxidation state: in a salt it's usually smaller, and in an alloy it also counts how the atoms share the space.", "Our own script averages the atoms' charges, and gives any maximum of the density on a bond between two like atoms of a non-metal or metalloid to those atoms.", "The values leave out spin–orbit coupling.", "The remaining notes are on the crystal's structure and ground state.", "Ho is calculated as trivalent, with its 4f electrons held in the core, so their moment and levels are left out. Its PAW file is pslibrary's, regenerated with an added f projector that was set by agreement with VASP.", "The gap in r²SCAN is usually too narrow, but the 4f levels that are left out, above all Pr's and Tb's, can really lie inside a wide gap, and make the real one narrower still.", "The ground state's values with spin–orbit coupling are our DFT code's without it, plus the changes that VASP finds in r²SCAN, since our DFT code can't add it with our PAW files that hold 4f electrons in the core."], "structure": {"cell": {"a": 8.412}, "sites": [["Ba", "8c", 0.25, 0.25, 0.25], ["Ho", "4a", 0, 0, 0], ["Sb", "4b", 0.5, 0.5, 0.5], ["O", "24e", 0.2632, 0, 0]], "relaxed_in": "r²SCAN", "starting_structure": "a calculated one from the Materials Project"}, "values": {"mean_charges_e": {"Ba": 1.58, "Ho": 2.18, "Sb": 3.05, "O": -1.4}, "mean_basin_volumes_Å3": {"Ba": 22.7, "Ho": 12.3, "Sb": 8.7, "O": 13.7}}, "ground_state": {"method": "r²SCAN", "program": "our DFT code", "energy_above_hull_meV_per_atom": 0, "magnetic_order_without_4f_moments": "none"}, "run_times": {"this_property": ["Our DFT code, r²SCAN single point with Bader charges (10 atoms, 7×7×7 k-mesh): 8 s on 4 vCPUs (AMD EPYC)."]}}